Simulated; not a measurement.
{"title": "Y dissolved in IrSi", "series": ["Guests in IrSi, on the Ir site", "Guests in IrSi, on the Si site", "Y in silicides, on a metal's site", "Y in silicides, on a non-metal's site"], "method": "Plane-wave PAW DFT in our DFT code, in a neutral periodic cell of the ideal crystal, of fixed size, at 0 K, with no zero-point energy or spin–orbit coupling. The learned potential PET-OMat-S 1.0 proposed starting structures, and gives none of the values. r²SCAN relaxed them with quicker settings: a 2×2×2 k-mesh, a smearing of 0.2 eV, coarser grids, larger cores for a host's late metals, and plane waves that fade out around 390 eV. r²SCAN's energies are single points at those structures, on a 6×6×5 mesh (interpolated from a coarser one) with that cutoff at 570 eV and a search for lower electronic and magnetic states, and are extrapolated from a smearing of 0.1 eV to none. PBEsol, RPBE and optB86b-vdW gave single points on the coarse mesh, with spin only where r²SCAN has moments and with those structures stretched to each one's own lattice, and take r²SCAN's correction for the mesh.", "definitions": "A solution energy is that of putting one guest atom in the crystal, and is positive where that costs energy. The guest comes from hexagonal close-packed Y. A removed host atom goes to a reservoir at either of two limits. Each is where the host meets that pure element (face-centred cubic Ir; diamond-cubic Si) or, if that comes first, where the other element's vacancies cost nothing. Each method has its own limits, which are named as in r²SCAN. These are outer bounds, which ignore antisites, the host's other compounds and any that the guest would form. A relaxation volume is by how much the defect would swell the crystal at a fixed shape (which the bulk modulus also assumes), from the cell's pressure. The strain energy is roughly what that swelling would take off the solution energy, and hasn't been taken off. A route's highest saddle includes the making of any vacancy, and so is its activation energy in equilibrium, along its easiest direction. Routes and sites that aren't listed aren't compared, and may be lower.", "known_errors": "These solution energies haven't been checked against measurements. In compounds, activation energies were on average 51% off the measured ones, and 9 of 10 were too high. That misses our mark for the values. In tests, a final mesh 1.6 times as dense moved 9 solution energies by 0.03 eV on average (0.9% of their size, and 0.06 eV at most). Cells of twice the size moved 15 solution energies by 0.05 eV on average (1.4% of their size, and 0.19 eV at most). VASP in our DFT code's place moved 9 solution energies by 0.01 eV on average (0.3% of their size, and 0.03 eV at most).", "doubts": ["Some of these results are doubtful; see the notes after them."], "host": {"name": "IrSi", "structure": "MnP type", "space_group": "Pnma (62)", "r²SCAN lattice constants, Å": [5.54, 3.259, 6.265], "r²SCAN bulk modulus, GPa": 242, "supercell": "96 sites, at least 11.61 Å from their images", "formation energy, eV per atom": {"r²SCAN": -0.73, "PBEsol": -0.73, "RPBE": -0.66, "optB86b-vdW": -0.65}, "r²SCAN mean Bader charges, e": {"Ir": -1.32, "Si": 1.32}, "r²SCAN chemical potentials, in eV from the pure elements'": {"Ir-rich": {"Ir": 0.0, "Si": -1.46}, "Si-rich": {"Ir": -1.46, "Si": 0.0}}}, "sites": {"on the Ir site": {"solution energy, eV": {"against pure Ir": {"r²SCAN": 1.11, "PBEsol": 1.17, "RPBE": 0.99, "optB86b-vdW": 0.76}, "Ir-rich": {"r²SCAN": 1.11, "PBEsol": 1.17, "RPBE": 0.99, "optB86b-vdW": 0.76}, "Si-rich": {"r²SCAN": -0.35, "PBEsol": -0.29, "RPBE": -0.33, "optB86b-vdW": -0.54}}, "agreement": "r²SCAN, PBEsol, RPBE and optB86b-vdW put its value against pure Ir from 0.76 to 1.17 eV, a spread of 37% of r²SCAN's value.", "in r²SCAN": {"guest's nearest atoms' distances, Å": {"Si": [2.69, 2.69, 2.74, 2.74, 2.75, 2.92], "Ir": [2.78, 2.84, 2.96, 2.96, 3.21, 3.21]}, "guest's Bader charge, e": 1.64, "guest's Bader volume, Å³": 12.6, "guest's moment, μB": 0.0, "relaxation volume, Å³": 15.7, "those distances in the perfect crystal, Å": {"Si": [2.4, 2.4, 2.44, 2.46, 2.56, 2.56], "Ir": [2.83, 2.83, 3.04, 3.04]}, "guest's distance from the site, Å": 0.04, "largest move of a host atom, Å": 0.54, "strain energy of the fixed cell, eV": 0.14, "atoms around the guest (x y z from it, Å)": "Si -1.26 1.82 1.54; Si -1.25 -1.82 1.54; Si 1.88 -1.76 -0.92; Si 1.88 1.76 -0.92; Si -2.02 0.00 -1.87; Ir 2.73 0.00 0.53; Ir -2.78 -0.01 0.59; Si 1.41 0.00 2.55; Ir -0.05 -1.54 -2.53; Ir -0.05 1.54 -2.53; Ir -0.03 3.21 0.00; Ir -0.03 -3.21 0.00"}}, "on the Si site": {"solution energy, eV": {"against pure Si": {"r²SCAN": 1.71, "PBEsol": 1.88, "RPBE": 1.65, "optB86b-vdW": 1.45}, "Ir-rich": {"r²SCAN": 0.24, "PBEsol": 0.42, "RPBE": 0.32, "optB86b-vdW": 0.16}, "Si-rich": {"r²SCAN": 1.71, "PBEsol": 1.88, "RPBE": 1.65, "optB86b-vdW": 1.45}}, "agreement": "r²SCAN, PBEsol, RPBE and optB86b-vdW put its value against pure Si from 1.45 to 1.88 eV, a spread of 25% of r²SCAN's value.", "in r²SCAN": {"guest's nearest atoms' distances, Å": {"Ir": [2.65, 2.65, 2.68, 2.68, 2.78, 2.85], "Si": [2.92, 2.93, 3.19, 3.34, 3.35, 3.35, 3.36, 3.37]}, "guest's Bader charge, e": 1.67, "guest's Bader volume, Å³": 12.4, "guest's moment, μB": 0.0, "relaxation volume, Å³": 13.9, "those distances in the perfect crystal, Å": {"Ir": [2.4, 2.4, 2.44, 2.46, 2.56, 2.56], "Si": [2.71, 2.71]}, "guest's distance from the site, Å": 0.37, "largest move of a host atom, Å": 0.43, "strain energy of the fixed cell, eV": 0.11, "atoms around the guest (x y z from it, Å)": "Ir -1.20 2.03 1.21; Ir -1.20 -2.04 1.21; Ir 1.73 1.96 0.57; Ir 1.73 -1.97 0.57; Ir 1.75 -0.03 -2.17; Ir -1.12 -0.01 -2.62; Si -2.13 1.65 -1.13; Si -2.13 -1.66 -1.12; Si 2.61 0.00 1.84; Si 0.65 -1.72 2.79; Si 0.66 1.71 2.80; Si -2.78 0.00 1.87; Si -0.06 3.33 -0.40; Si -0.06 -3.34 -0.40"}}}, "compared": {"Ir-rich": {"lowest of these sites": {"r²SCAN": "Si site", "PBEsol": "Si site", "RPBE": "Si site", "optB86b-vdW": "Si site"}, "each route's highest saddle over the guest on its lowest site, eV": {"by Ir vacancies": {"r²SCAN": 4.36, "PBEsol": 4.32, "RPBE": 3.88, "optB86b-vdW": 3.95}}}, "Si-rich": {"lowest of these sites": {"r²SCAN": "Ir site", "PBEsol": "Ir site", "RPBE": "Ir site", "optB86b-vdW": "Ir site"}, "each route's highest saddle over the guest on its lowest site, or in a pair with a vacancy where that lies lower, eV": {"by Ir vacancies": {"r²SCAN": 2.42, "PBEsol": 2.49, "RPBE": 2.22, "optB86b-vdW": 2.38}}, "such a pair's depth under the lowest site, with its vacancy paid for and with no clusters, eV": {"on Ir sites": {"r²SCAN": 0.39, "PBEsol": 0.36, "RPBE": 0.34, "optB86b-vdW": 0.32}}}}, "notes_on_the_results": {"doubts": ["The route by Ir vacancies has doubts, which its own record lists."]}, "run_times": ["r²SCAN relaxation of the perfect supercell, in our DFT code (96 atoms): 40 s on 16 vCPUs (AMD EPYC).", "r²SCAN single points at the full cutoff, on the fine mesh with a search for lower electronic states, and on the coarse mesh, in our DFT code, 3 runs (96 atoms): 28 to 37 s each on one H100.", "single points in PBEsol, RPBE, optB86b-vdW, in our DFT code, 3 runs (96 atoms): 9 to 14 s each on one H100.", "relaxations of a reference crystal or molecule in each functional, in our DFT code, 8 runs (1 to 8 atoms): 8 to 105 s each on 8 vCPUs (AMD EPYC, Intel Xeon).", "a search for single sites' forms with the learned potential PET-OMat-S 1.0, which only proposes structures, 2 runs (96 atoms): 42 to 45 s each on 4 vCPUs (Intel Xeon).", "r²SCAN relaxations of one site, in our DFT code, 2 runs (96 atoms): 70 to 94 s each on 8 vCPUs (AMD EPYC 9755)."]}